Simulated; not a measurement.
{"formula": "KNa2CrF6", "space_group": "P2_1/c", "property": "orbital make-up of the electronic states", "method": {"name": "r²SCAN+U (U = 1 eV on Cr), with Löwdin's projections of the states", "program": "our DFT code", "known_error": "In our tests on eleven compounds of Cr to Ni, VASP's U, which acts on other orbitals than our DFT code's, gave the d states 1 to 9 points more of the valence edge, in one made the lowest empty state another band's, and moved the d states' centre up by up to 0.4 eV and the anion's p down by up to 0.6 in the five where those were compared, while another choice of orbitals often changes a share by 10 to 60% of itself."}, "notes": ["Our DFT code projects the states on free atoms' orbitals, made orthogonal by Löwdin's method, and our own script averages over energy, so counts and shares are approximate.", "A shell's centre is the mean energy of the middle 80% of its filled states, over all its element's atoms, and its marks are the means around their 10% and 90% points. Its count includes its share of the bonds, so a formally empty shell has one too.", "What a shell has below the lowest energy that is counted, as in the 2s bands of N, O and F, is left out, so its count can be short.", "Energies are from the valence-band top, and states are counted down to −12 eV, or −17 for K 3p. A shell may have gaps between its marks, so its centre is a mean and needn't be a level. Weight in a distant band can pull a mark far out, and the centre too.", "The U lowers the filled states of the shell that it acts on and raises the empty ones, so these figures depend on its size.", "The shares of the highest filled and the lowest empty state are means over any states that are degenerate with them. Those within 0.3 eV can differ, since a flatter band nearby can outweigh that state.", "The rest of the states lies in shells that aren't named, such as most elements' outer s, or in no orbital, as between the atoms. Most metals' empty p shells aren't projected on, so their neighbours' counts and shares take in part of that weight.", "The remaining notes are on the crystal's structure and ground state.", "In our tests on five chlorides and bromides, the gap in r²SCAN with a U was up to 1.5 eV too narrow. We have tested no fluoride, whose gap may be several eV too narrow.", "r²SCAN+U can choose the wrong magnetic order, or give one to a crystal that really has none."], "caution": "The crystal's structure or ground state is in some doubt; see the notes after the results.", "values": {"filled_shells": {"K 3p": {"electrons_per_atom": 6.0, "centre_eV": -11.59, "lower_mark_eV": -11.6, "upper_mark_eV": -11.5}, "Cr 3d": {"electrons_per_atom": 3.9, "centre_eV": -1.96, "lower_mark_eV": -4.7, "upper_mark_eV": 0.0}, "F 2p": {"electrons_per_atom": 5.7, "centre_eV": -3.44, "lower_mark_eV": -4.7, "upper_mark_eV": -2.5}}, "shares_within_0.3_eV_of_the_valence_band_top_percent": {"Cr 3d": 70, "F 2p": 26, "the rest": 4}, "shares_within_0.3_eV_of_the_conduction_band_bottom_percent": {"Cr 3d": 73, "F 2p": 20, "the rest": 7}, "shares_of_the_highest_filled_state_percent": {"Cr 3d": 68, "F 2p": 28, "the rest": 3}, "shares_of_the_lowest_empty_state_percent": {"Cr 3d": 74, "F 2p": 19, "the rest": 7}, "other_spins_edge_below_the_valence_band_top_eV": 2.3, "other_spins_edge_above_the_conduction_band_bottom_eV": 0.83, "top_and_bottom_have_opposite_spins": false}, "structure": {"cell": {"a": 5.618, "b": 6.071, "c": 9.848, "beta": 123.82}, "sites": [["K", "2a", 0, 0, 0], ["Na", "4e", 0.2148, 0.0282, 0.7166], ["Cr", "2d", 0.5, 0, 0.5], ["F", "4e", 0.1835, 0.1463, 0.4796], ["F", "4e", 0.2382, 0.7369, 0.8735], ["F", "4e", 0.4313, 0.1376, 0.3049]], "relaxed_in": "r²SCAN+U (U = 1 eV on Cr)", "starting_structure": "a calculated one from the Alexandria database"}, "ground_state": {"method": "r²SCAN+U", "program": "our DFT code", "energy_above_hull_meV_per_atom": 46, "magnetic_order": "ferromagnetic", "kind_of_order_is_decided_in_this_method": false}, "notes_on_the_results": {"notes": ["The highest energy at which K 3p holds most of the states is −11.50 eV, and the next band begins 6.35 eV above that.", "The remaining notes are on the crystal's structure and ground state.", "The magnetic order is undecided, since the lowest states are too close to rank with confidence."]}, "run_times": {"this_property": ["Our DFT code, r²SCAN+U single point with density of states (20 atoms, 60 k-points, 630-point k-mesh for the density of states, spin-polarised): 79 s on 16 vCPUs (Intel Xeon)."]}}